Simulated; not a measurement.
{"formula": "LiIr5Be6", "space_group": "Immm", "property": "orbital make-up of the electronic states", "method": {"name": "r²SCAN, with Löwdin's projections of the states", "program": "our DFT code", "known_error": "In our tests on 61 crystals, our DFT code and VASP agreed within 0.05 eV on a centre and 1 point on a share nine times in ten, but another choice of orbitals often changes a share by 10 to 60% of itself, and typically moves a centre by 0.1 eV, or by 0.3 for an early metal's d and 0.7 for a metal's p."}, "notes": ["Our DFT code projects the states on free atoms' orbitals, made orthogonal by Löwdin's method, and our own script averages over energy, so counts and shares are approximate.", "A shell's centre is the mean energy of the middle 80% of its filled states, over all its element's atoms, and its marks are the means around their 10% and 90% points. Its count includes its share of the bonds, so a formally empty shell has one too.", "Energies are from the Fermi level, and states are counted down to −12 eV. A shell may have gaps between its marks, so its centre is a mean and needn't be a level. Weight in a distant band can pull a mark far out, and the centre too.", "Densities of states are of both spins, and are converged to about 5%, except beside narrow peaks and in dips. Those at the Fermi level are averaged over about 0.1 eV, so beside a steep edge they take in its tail.", "The rest of the states lies in shells that aren't named, such as most elements' outer s, or in no orbital, as between the atoms. Most metals' empty p shells aren't projected on, so their neighbours' counts and shares take in part of that weight.", "These states are calculated without spin–orbit coupling, which would split Ir 5d."], "values": {"filled_shells": {"Ir 5d": {"electrons_per_atom": 8.0, "centre_eV": -2.89, "lower_mark_eV": -5.6, "upper_mark_eV": -0.7}}, "states_at_the_fermi_level_per_eV_per_atom": 0.3, "mean_states_per_eV_per_atom_in_ranges_from_the_fermi_level": {"−1.5 to 0 eV": 0.73, "−0.3 to 0 eV": 0.4, "0 to 0.3 eV": 0.25, "0 to 1.5 eV": 0.16}, "shares_at_the_fermi_level_percent": {"Ir 5d": 66, "the rest": 34}, "states_at_the_fermi_level_per_eV_per_atom_of_its_element": {"Ir 5d": 0.46}}, "structure": {"cell": {"a": 3.914, "b": 5.634, "c": 11.622}, "sites": [["Li", "2a", 0, 0, 0], ["Ir", "2d", 0.5, 0, 0.5], ["Ir", "4i", 0, 0, 0.3305], ["Ir", "4j", 0.5, 0, 0.1521], ["Be", "4h", 0, 0.2229, 0.5], ["Be", "8l", 0, 0.2625, 0.1729]], "relaxed_in": "r²SCAN", "starting_structure": "a calculated one from the Alexandria database"}, "ground_state": {"method": "r²SCAN", "program": "our DFT code", "energy_above_hull_meV_per_atom": 9, "magnetic_order": "none"}, "notes_on_the_results": {"notes": ["Within 1.5 eV of the Fermi level the density of states, per eV and atom and averaged over about 0.1 eV, is highest (0.92) at −0.80 eV. Within 1.5 eV of the Fermi level it is lowest (0.091) at +1.25 eV."]}, "run_times": {"this_property": ["Our DFT code, r²SCAN single point with density of states (12 atoms, 10×10×10 k-mesh, 18×18×18 k-mesh for the density of states): 54 s on 16 vCPUs (Intel Xeon)."]}}